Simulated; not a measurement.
{"material": "CuPd(110) on PtCoO₂(11−20) (delafossite structure)", "family": "metal films on metallic oxides", "design": {"metal": "CuPd(110)", "substrate": "PtCoO2(11-20)"}, "interface": "CuPd(110) on PtCoO₂(11−20) (delafossite structure)", "metal_structure": "caesium chloride", "model": "A clean film on a clean face, at 0 K. It is strained to a common cell with at least six of its atoms to a layer, and never to a smaller one or a multiple of that, even where the two lattices match, so it usually meets the face at many different sites. The work of adhesion is the work to part them, or twice the metal's surface energy if that is less. The contact angle follows from it by the Young–Dupré equation.", "method": "r²SCAN+rVV10 with PAW at 450 eV, in the DFT code. The learned potential PET-MAD searched for the face's reconstruction and the film's placing, and DFT relaxed the lowest that it found, with the ceramic's lower half held and the film's outer layers rigid. There is no dipole correction. Each material's crystal and surface energy, and an insulator's band edges, were calculated once beforehand, and aren't among this design's timed runs.", "check_against_measurements": {"summary": "No measurement of wetting was found for these crystals, so the values are unchecked. On insulating oxides and halides, the same method's changes were 0.73 J/m² off, against 0.84 for predicting none.", "properties": {}}, "warnings": ["The film is perfectly ordered, and none of its elements is let gather at a face. Its contact angle is only formal."], "caution": "Some of these results are doubtful; see the notes after them.", "work_of_adhesion_J_per_m2": 2.46, "work_to_part_J_per_m2": 2.46, "work_to_part_before_sides_relax_J_per_m2": 2.83, "work_to_part_by_PET_MAD_J_per_m2": 1.92, "given_back_as_sides_relax_J_per_m2": {"film": 0.26, "ceramic": 0.11}, "contact_angle_degrees": 75, "metal_surface_energy_J_per_m2": 1.95, "ceramic_surface_energy_mean_of_both_faces_J_per_m2": 2.42, "first_layer_above_highest_ceramic_atom_angstrom": 1.96, "first_layer_to_nearest_ceramic_atom": {"Cu–Co": {"least_angstrom": 2.43, "mean_angstrom": 2.97, "film_atoms": 5, "film_atoms_near_the_least": 2, "near_means_within_angstrom": 0.35}, "Cu–Pt": {"least_angstrom": 2.57, "mean_angstrom": 2.93, "film_atoms": 5, "film_atoms_near_the_least": 3, "near_means_within_angstrom": 0.35}, "Cu–O": {"least_angstrom": 2.03, "mean_angstrom": 2.44, "film_atoms": 5, "film_atoms_near_the_least": 2, "near_means_within_angstrom": 0.35}, "Pd–Co": {"least_angstrom": 2.53, "mean_angstrom": 2.91, "film_atoms": 5, "film_atoms_near_the_least": 4, "near_means_within_angstrom": 0.35}, "Pd–Pt": {"least_angstrom": 2.52, "mean_angstrom": 3.14, "film_atoms": 5, "film_atoms_near_the_least": 2, "near_means_within_angstrom": 0.35}, "Pd–O": {"least_angstrom": 2.61, "mean_angstrom": 2.84, "film_atoms": 5, "film_atoms_near_the_least": 4, "near_means_within_angstrom": 0.35}}, "in_the_top_angstrom_of_a_cell_of_the_bare_face": "2 O, 1 Co and 1 Pt", "area_angstrom2": 57.7, "film_principal_strains": [-0.022, -0.0521], "angle_as_laid_between_film_shortest_in_plane_bond_and_face_shortest_repeat_degrees": 0.0, "k_mesh": [5, 2, 1], "crystals": ["PtCoO₂ is indexed in R-3m, with a = 2.811 Å, c = 17.763 Å, as DFT relaxed it. It started from the Materials Project's entry mp-19210, which PET-MAD relaxed first.", "CuPd is indexed in Pm-3m, with a = 2.966 Å, as DFT relaxed it. It started from the Crystallography Open Database's entry 9008813, which PET-MAD relaxed first."], "structure_relaxed_by_PET_MAD": {"cell_angstrom": [[4.869, 0.0, 0.0], [1.623, 11.842, 0.0], [0.0, 0.0, 26.597]], "elements": ["Co", "Co", "Pt", "Pt", "O", "O", "O", "O", "Co", "Co", "Pt", "Pt", "O", "O", "O", "O", "Co", "Co", "Pt", "Pt", "O", "O", "O", "O", "Co", "Co", "Pt", "Pt", "O", "O", "O", "O", "Co", "Co", "Pt", "Pt", "O", "O", "O", "O", "Co", "Co", "Pt", "Pt", "O", "O", "O", "O", "Pd", "Pd", "Pd", "Pd", "Pd", "Cu", "Cu", "Cu", "Cu", "Cu", "Pd", "Pd", "Pd", "Pd", "Pd", "Cu", "Cu", "Cu", "Cu", "Cu", "Pd", "Pd", "Pd", "Pd", "Pd", "Cu", "Cu", "Cu", "Cu", "Cu", "Pd", "Pd", "Pd", "Pd", "Pd", "Cu", "Cu", "Cu", "Cu", "Cu"], "positions_angstrom": [[4.06, 2.964, 5.564], [2.437, 8.886, 5.564], [2.437, 0.004, 5.669], [0.814, 5.925, 5.669], [0.752, 3.955, 5.501], [3.998, 9.876, 5.501], [2.497, 1.975, 5.5], [5.743, 7.896, 5.5], [1.624, 2.963, 6.836], [4.87, 8.884, 6.836], [0.002, 0.002, 6.892], [3.248, 5.923, 6.892], [3.232, 3.935, 6.9], [1.609, 9.856, 6.9], [4.885, 1.99, 6.898], [3.262, 7.911, 6.898], [4.058, 2.96, 8.314], [2.435, 8.882, 8.314], [2.435, 0.0, 8.314], [0.812, 5.921, 8.314], [0.812, 3.927, 8.314], [4.058, 9.848, 8.314], [2.435, 1.994, 8.314], [5.681, 7.915, 8.314], [1.604, 2.957, 9.72], [4.887, 8.883, 9.724], [-0.003, -0.002, 9.726], [3.242, 5.924, 9.693], [3.228, 3.921, 9.705], [1.646, 9.837, 9.734], [4.848, 2.0, 9.723], [3.259, 7.928, 9.718], [4.006, 2.963, 11.154], [2.48, 8.889, 11.179], [2.424, 0.002, 11.125], [0.817, 5.922, 11.08], [0.77, 3.921, 11.124], [4.087, 9.856, 11.139], [2.4, 1.994, 11.149], [5.728, 7.923, 11.138], [1.531, 2.93, 12.561], [4.954, 8.927, 12.565], [-0.026, 0.018, 12.467], [3.258, 5.909, 12.377], [3.169, 3.932, 12.501], [1.67, 9.869, 12.538], [4.807, 2.002, 12.498], [3.352, 7.91, 12.529], [5.869, 8.06, 14.74], [9.52, 17.743, 14.906], [7.899, 12.946, 14.595], [9.38, 10.673, 14.402], [6.354, 15.492, 14.574], [6.933, 10.471, 14.648], [8.283, 8.343, 14.485], [8.791, 15.328, 14.804], [5.453, 13.076, 14.64], [7.242, 17.648, 13.682], [7.803, 9.392, 16.793], [4.511, 7.036, 16.84], [9.41, 14.068, 16.878], [6.248, 11.803, 16.805], [7.775, 16.577, 16.787], [5.353, 9.466, 16.786], [6.94, 7.088, 16.904], [6.98, 14.204, 16.737], [8.683, 11.702, 16.752], [10.229, 16.422, 16.89], [6.165, 8.215, 19.0], [9.411, 17.689, 19.0], [7.788, 12.952, 19.0], [9.411, 10.583, 19.0], [6.165, 15.32, 19.0], [6.976, 10.583, 19.0], [8.6, 8.215, 19.0], [8.6, 15.32, 19.0], [5.353, 12.952, 19.0], [6.976, 17.689, 19.0], [7.788, 9.399, 21.097], [4.542, 7.031, 21.097], [9.411, 14.136, 21.097], [6.165, 11.768, 21.097], [7.788, 16.504, 21.097], [5.353, 9.399, 21.097], [6.976, 7.031, 21.097], [6.976, 14.136, 21.097], [8.6, 11.768, 21.097], [10.223, 16.504, 21.097]]}, "structure_relaxed_by_DFT": {"cell_angstrom": [[4.869, 0.0, 0.0], [1.623, 11.842, 0.0], [0.0, 0.0, 26.597]], "elements": ["Co", "Co", "Pt", "Pt", "O", "O", "O", "O", "Co", "Co", "Pt", "Pt", "O", "O", "O", "O", "Co", "Co", "Pt", "Pt", "O", "O", "O", "O", "Co", "Co", "Pt", "Pt", "O", "O", "O", "O", "Co", "Co", "Pt", "Pt", "O", "O", "O", "O", "Co", "Co", "Pt", "Pt", "O", "O", "O", "O", "Pd", "Pd", "Pd", "Pd", "Pd", "Cu", "Cu", "Cu", "Cu", "Cu", "Pd", "Pd", "Pd", "Pd", "Pd", "Cu", "Cu", "Cu", "Cu", "Cu", "Pd", "Pd", "Pd", "Pd", "Pd", "Cu", "Cu", "Cu", "Cu", "Cu", "Pd", "Pd", "Pd", "Pd", "Pd", "Cu", "Cu", "Cu", "Cu", "Cu"], "positions_angstrom": [[4.06, 2.964, 5.564], [2.437, 8.886, 5.564], [2.437, 0.004, 5.669], [0.814, 5.925, 5.669], [0.752, 3.955, 5.501], [3.998, 9.876, 5.501], [2.497, 1.975, 5.5], [5.743, 7.896, 5.5], [1.624, 2.963, 6.836], [4.87, 8.884, 6.836], [0.002, 0.002, 6.892], [3.248, 5.923, 6.892], [3.232, 3.935, 6.9], [1.609, 9.856, 6.9], [4.885, 1.99, 6.898], [3.262, 7.911, 6.898], [4.058, 2.96, 8.314], [2.435, 8.882, 8.314], [2.435, 0.0, 8.314], [0.812, 5.921, 8.314], [0.812, 3.927, 8.314], [4.058, 9.848, 8.314], [2.435, 1.994, 8.314], [5.681, 7.915, 8.314], [1.602, 2.961, 9.713], [4.887, 8.888, 9.719], [-0.002, 0.002, 9.683], [3.245, 5.927, 9.665], [3.224, 3.931, 9.695], [1.642, 9.848, 9.721], [4.849, 1.998, 9.716], [3.261, 7.922, 9.712], [4.001, 2.969, 11.15], [2.482, 8.896, 11.173], [2.424, 0.007, 11.106], [0.818, 5.929, 11.087], [0.771, 3.93, 11.105], [4.091, 9.862, 11.128], [2.392, 1.996, 11.128], [5.721, 7.928, 11.122], [1.527, 2.934, 12.541], [4.957, 8.926, 12.552], [-0.028, 0.027, 12.405], [3.251, 5.917, 12.357], [3.163, 3.929, 12.495], [1.673, 9.881, 12.522], [4.796, 2.009, 12.497], [3.346, 7.92, 12.512], [5.95, 8.047, 14.704], [9.488, 17.728, 14.863], [7.921, 12.916, 14.552], [9.451, 10.656, 14.472], [6.409, 15.507, 14.527], [7.004, 10.431, 14.532], [8.365, 8.31, 14.5], [8.852, 15.301, 14.76], [5.472, 13.108, 14.562], [7.224, 17.668, 13.656], [7.756, 9.389, 16.749], [4.517, 7.028, 16.774], [9.417, 14.052, 16.819], [6.229, 11.779, 16.695], [7.77, 16.547, 16.719], [5.308, 9.45, 16.728], [6.947, 7.057, 16.873], [6.988, 14.171, 16.678], [8.657, 11.7, 16.743], [10.222, 16.414, 16.832], [6.17, 8.212, 18.933], [9.416, 17.686, 18.933], [7.793, 12.949, 18.933], [9.416, 10.58, 18.933], [6.17, 15.317, 18.933], [6.981, 10.58, 18.933], [8.604, 8.212, 18.933], [8.604, 15.317, 18.933], [5.358, 12.949, 18.933], [6.981, 17.686, 18.933], [7.793, 9.396, 21.03], [4.547, 7.028, 21.03], [9.416, 14.133, 21.03], [6.17, 11.764, 21.03], [7.793, 16.501, 21.03], [5.358, 9.396, 21.03], [6.981, 7.028, 21.03], [6.981, 14.133, 21.03], [8.604, 11.764, 21.03], [10.228, 16.501, 21.03]]}, "notes_on_the_results": {"known_limit": "The work to part is the strained film's, while the metal's surface energy is the unstrained one. The contact angle, the cap on the work of adhesion and any interface energy therefore mix the two, and may be biased where the strain changes the film's area by over 5%, as it does in this cell. The size of that bias wasn't calculated. There is no Hubbard U, and no spin unless the metal is a magnet, so the oxide's metal ions at the cut face may be poorly described. ", "warnings": ["The first layer has been pulled out of shape. For 1 of its 5 Cu, the nearest atom of the film's other layers is 3.31 Å away, against 2.54 Å as it was laid. Parting the film just behind that layer wasn't calculated."]}, "run_times": ["search of a film's placings with PET-MAD (88 atoms): 53 s on 16 vCPUs (AMD EPYC).", "r²SCAN+rVV10 relaxation of a slab, 5 runs (40 to 88 atoms): 33 to 218 s each on 16 vCPUs (AMD EPYC, Intel Xeon)."]}